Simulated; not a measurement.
{"formula": "IrCuGe4", "space_group": "I4/mcm", "property": "electric field gradients and quadrupole couplings", "method": {"name": "r²SCAN", "program": "dft", "known_error": "These runs use's own PAW data, which differ from the ground state's."}, "notes": ["The gradients are for atoms at rest. Vzz is the tensor's principal value of largest size. A coupling is the size of eQVzz/h, for the isotope's tabulated quadrupole moment Q (Stone, IAEA, INDC(NDS)-0833, 2021).", "Spin–orbit coupling is left out, which can move the gradients at and beside Ir. In our tests it moved some heavy elements' by next to nothing, and Bi's in Bi₂Se₃ by over half."], "caution": "Some of these results are doubtful; see the notes after them.", "structure": {"cell": {"a": 6.077, "c": 10.308}, "sites": [["Ir", "4a", 0, 0, 0.25], ["Cu", "4c", 0, 0, 0], ["Ge", "16l", 0.1482, 0.6482, 0.1308]], "relaxed_in": "r²SCAN", "starting_structure": "a calculated one from the Alexandria database"}, "values": {"sites": {"Ir": {"Vzz_1e21_V_per_m2": -0.72, "asymmetry": 0.0, "Vzz_axis": "along c (towards a neighbouring Cu)", "isotope": "191Ir", "quadrupole_coupling_size_MHz": 14.2, "highest_NQR_line_MHz": 7.11}, "Cu": {"Vzz_1e21_V_per_m2": -5.82, "asymmetry": 0.0, "isotope": "63Cu", "quadrupole_coupling_size_MHz": 31.0, "highest_NQR_line_MHz": 15.5}, "Ge": {"Vzz_1e21_V_per_m2": 3.75, "asymmetry": 0.21, "isotope": "73Ge", "quadrupole_coupling_size_MHz": 17.8, "highest_NQR_line_MHz": 2.95}}}, "ground_state": {"method": "r²SCAN", "program": "dft", "energy_above_hull_meV_per_atom": 111, "magnetic_order": "none"}, "notes_on_the_results": {"notes": ["By Löwdin's projections in the DFT code, Ir's d orbitals hold 8.02 electrons, and dxy + dx²−y² − (dxz + dyz)/2 − dz² is −0.12, with z along the axis of Vzz. These counts move charge from anions to cations, so they compare only between sites with like neighbours, and to about 0.03 electron. A positive imbalance makes Vzz more positive, but uneven p orbitals, which aren't counted, often outweigh it.", "The gradient at Ir is less sure than the known error says.", "At Cu and Ge, a coarser mesh of k-points may change the gradient by up to a quarter, or by 0.04 × 10²¹ V/m² where it is small."]}, "run_times": {"this_property": ["r²SCAN single point with electric field gradients (12 atoms, 1,024 k-points): 47 s on 4 vCPUs (Intel Xeon).", "r²SCAN single point with electric field gradients on a coarser k-mesh as a check (12 atoms, 8×8×8 k-mesh): 54 s on 4 vCPUs (Intel Xeon).", "r²SCAN single point (12 atoms, 8×8×8 k-mesh): 46 s on 4 vCPUs (Intel Xeon).", "Together these used 9.8 vCPU-minutes."]}}